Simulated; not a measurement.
{"step": "N2H4* → NH2NH* + H*", "covered_by": "PhMe*, 2 in the cell, or 1.1 a nm²", "abbreviations": {"PhMe": "toluene, C7H8"}, "face": "Mo(110)", "about": "Part of a network of reactions for the thermal atomic layer deposition of Mo on itself. The slab was cut from the crystal at rev-vdW-DF2's lattice (a = 3.149 Å), and is 6.7 Å thick, with its lowest 50% of atoms held. In rev-vdW-DF2's tests of this slab with Cl, CO and an adatom, a finer k-mesh than the energies' moved an energy of adsorption by up to 0.03 eV (1.5%), a wider cell (where the site was the same) by 0.02 eV (0.8%), and more held layers by 0.02 eV (0.9%), where the percentages are of those energies' mean size. ", "method": "Plane-wave PAW DFT in our DFT code. rev-vdW-DF2 made the structures and vibrations, from starts that learned potentials proposed, and r²SCAN+rVV10, optB88-vdW and RPBE are single points on those structures. optB88-vdW is close kin to rev-vdW-DF2, so their agreement shows little. RPBE has no dispersion, so it binds large fragments too weakly, to the slab and to each other. A star marks what is adsorbed. Energies are electronic, with no zero-point energy unless they say so. PET-MAD ran with D3 dispersion. The slab is Mo100, with its lowest 50 atoms held, in a cell of 1.75 nm² by 25 Å, with a dipole correction. Its k-mesh is 2×2 shifted for structures and 3×3 for energies, which are extrapolated from a Gaussian smearing of 0.2 eV. Each energy had a search for lower electronic states. rev-vdW-DF2's also tested for a magnet, and the other methods have spin only where it found one. In a bond or a structure the slab's atoms are marked (s) and the layer's (l), and z is from the slab's highest atom under the layer alone. Atoms count as bonded within 1.22 times the sum of their covalent radii plus 0.1 Å, and hollows of different stacking aren't told apart. Wavenumbers are with the slab held still, so by the reduced mass the stretch of a bond to one of its atoms is too low, by up to about half where that atom is much the lighter. The layer is held still too, so the stretch of a heavy atom's bond to one of its light atoms can be several times too low. The layer's copies are spectators, and whatever the equation names is added to them. Every structure has that same count, which stay whole on the slab but are arranged anew, and its energy is taken against the layer alone, as its own search arranged it, which needn't be the lowest way. What is added can squeeze the spectators into the rest of a small cell, which can cost more than on a wide face at this coverage. Only a metal atom that is added, bare or in a complex, may bond to spectators, and not if one of its ligands is their like. Any other bond to one counts as another species, and so as another step. Whether such a layer would form, or last at a process's temperature, isn't tested here. Each reactant and product is at its lowest found, in a cell of its own with the whole layer.", "the_layer_alone_in_rev-vdW-DF2": {"copies_by_their_bonds": {"C to 1 Mo (×3); C to 2 Mo (×2); C to 3 Mo": 2}}, "search": "The learned potential PET-MAD began 18 scans and 40 guesses with the bonds half made, tried tops in 96 further arrangements of the spectators, and refined the lowest. DFT tried 3 of its lowest paths, and a lower one may exist. Moves between sites, of the spectators too, are taken to be faster than the step.", "known_errors": ["Against 15 barriers of small molecules on Ru, Rh, Ir and NiAl, derived from measurements (three are those of functionals that match molecular beams, one of them RPBE), the mean absolute error was 0.41 eV (46% of the mean size) in rev-vdW-DF2, 0.50 (55%) in r²SCAN+rVV10, 0.35 (39%) in optB88-vdW and 0.16 (18%) in RPBE. On average rev-vdW-DF2 put the 7 from the gas 0.56 eV (77%) too low, the 5 splittings on the surface 0.29 eV (31%) too low and the 3 recombinations 0.28 eV (22%) too high. In rev-vdW-DF2, 29 differences between them of over 0.2 eV (0.87 on average) were 58% off, and 86% had the right sign. So rev-vdW-DF2 missed our pass mark (0.2 eV and 25%, with differences under 50% off and 85% right in sign). RPBE met it. Trends between faces are barely tested. No measured case had a halogen, a precursor or a large ligand, or was on Mo or a silicide.", "That check is of clean faces. Among spectators only two values were checked, water's binding among O on Ru and CO's barrier to burning among O on Rh (with 0.44 of a layer, against the measured 0.5), and the mean absolute error was 0.18 eV (20% of the mean size) in rev-vdW-DF2, 0.33 (37%) in r²SCAN+rVV10, 0.18 (21%) in optB88-vdW and 0.27 (30%) in RPBE. These are too few for a pass.", "A lower arrangement may exist. A fragment that is no step's reactant has seldom had such a start.", "Of 161 random states and tops on covered faces, a search twice as long from another seed found one lower by over 0.1 eV for 29 (18%), by 1.12 eV at most, and only a higher one for 25. It found one for 1 of the 2 that had none.", "In 14 random cases with no spin in the narrower cells, VASP's r²SCAN+rVV10 gave the saddles' heights over their two ends within 0.008 eV of this program's on average (1.0% of their mean size), and 0.04 eV at worst."], "outcome": "The top is a saddle that was converged on DFT's forces, with a negative curvature along its mode. DFT relaxations from its two sides gave the structures before and after it. Those could stop at 0.05 eV/Å, so either may be a shelf and no true minimum.", "top_above_the_reactants_eV": {"covered": {"rev-vdW-DF2": 0.5, "r²SCAN+rVV10": 0.5, "optB88-vdW": 0.55, "RPBE": 0.6, "range": "0.10 eV, 19% of their mean size (0.05 eV without RPBE)"}, "clean": {"rev-vdW-DF2": 0.58, "r²SCAN+rVV10": 0.59, "optB88-vdW": 0.63, "RPBE": 0.69}}, "top_above_the_free_molecule_eV": {"covered": {"rev-vdW-DF2": -1.03, "r²SCAN+rVV10": -1.13, "optB88-vdW": -0.97, "RPBE": -0.11, "range": "1.02 eV, 126% of their mean size (0.16 eV without RPBE)", "signs": "agree"}, "clean": {"rev-vdW-DF2": -1.15, "r²SCAN+rVV10": -1.29, "optB88-vdW": -1.09, "RPBE": -0.22}}, "top_above_the_products_eV": {"covered": {"rev-vdW-DF2": 1.84, "r²SCAN+rVV10": 1.94, "optB88-vdW": 1.87, "RPBE": 1.82, "range": "0.12 eV, 6% of their mean size (0.10 eV without RPBE)"}, "clean": {"rev-vdW-DF2": 1.83, "r²SCAN+rVV10": 1.93, "optB88-vdW": 1.87, "RPBE": 1.81}}, "reaction_energy_eV": {"covered": {"rev-vdW-DF2": -1.34, "r²SCAN+rVV10": -1.44, "optB88-vdW": -1.32, "RPBE": -1.22, "range": "0.22 eV, 17% of their mean size (0.12 eV without RPBE)", "signs": "agree"}, "clean": {"rev-vdW-DF2": -1.25, "r²SCAN+rVV10": -1.34, "optB88-vdW": -1.24, "RPBE": -1.12}}, "rise_of_the_top_from_the_clean_face_eV": {"rev-vdW-DF2": 0.13, "r²SCAN+rVV10": 0.15, "optB88-vdW": 0.12, "RPBE": 0.11, "range": "0.04 eV, 31% of their mean size (0.03 eV without RPBE)", "signs": "agree"}, "rates": {"about": "By transition-state theory, at kT/h over the highest in free energy of the top and the two sides, with no tunnelling, diffusion or count of equivalent paths. Where two fragments meet, a constant is per site, and is to be multiplied by both coverages. The adsorbate's atoms vibrate harmonically on a rigid slab, with imaginary modes and those under 50 cm⁻¹ raised to that, which understates the entropy of what is loosely bound. They leave out the layer's own vibrations and the entropy of its arrangements.", "°C": [200, 300, 400], "forward": {"rev-vdW-DF2_zero_point_change_to_the_top_eV": -0.17, "rev-vdW-DF2_prefactor_over_the_top_at_300_°C_per_s": "4.4e+12", "log10_rate_constant_per_s": {"rev-vdW-DF2": [9.1, 9.8, 10.3], "r²SCAN+rVV10": [9.1, 9.8, 10.2], "optB88-vdW": [8.6, 9.4, 9.9], "RPBE": [8.1, 8.9, 9.5], "range": [1.0, 0.9, 0.8], "range_without_RPBE": [0.5, 0.4, 0.4]}}, "backward": {"rev-vdW-DF2_zero_point_change_to_the_top_eV": -0.03, "rev-vdW-DF2_prefactor_over_the_top_at_300_°C_per_s": "1.7e+13", "log10_rate_constant_per_s": {"rev-vdW-DF2": [-6.1, -2.7, -0.2], "r²SCAN+rVV10": [-7.1, -3.5, -1.0], "optB88-vdW": [-6.3, -2.9, -0.4], "RPBE": [-5.9, -2.5, -0.1], "range": [1.2, 1.0, 0.9], "range_without_RPBE": [1.0, 0.8, 0.8]}}, "from_the_gas": {"about": "Of an ideal gas that is trapped at every collision, and then either leaves or takes this step, on 15 sites a nm². It assumes a free way to where the path begins, which may be a ready hole in the layer, so the real chance may be orders of magnitude lower.", "collisions_per_site_and_s_at_10_Pa": [14000.0, 13000.0, 12000.0], "log10_chance_per_collision_if_the_way_in_is_free": {"rev-vdW-DF2": [0.0, 0.0, 0.0], "r²SCAN+rVV10": [0.0, 0.0, 0.0], "optB88-vdW": [0.0, 0.0, 0.0], "RPBE": [-2.2, -2.5, -2.7], "range": [2.2, 2.5, 2.7], "range_without_RPBE": [0.0, 0.0, 0.0]}}}, "in_rev-vdW-DF2": {"apart": {"N2H4*": "N to 1 Mo (×2)", "H*": "H to 3 Mo", "NH2NH*": "N to 2 Mo; N to 1 Mo"}, "along_the_path": {"before": {"eV_against_the_top_on_the_structures_mesh": -0.52, "parting_N1–H3_Å": 1.03, "bonded": "N to 1 Mo (×2)"}, "top": {"eV_against_the_top_on_the_structures_mesh": 0.0, "parting_N1–H3_Å": 1.3, "bonded": "N to 2 Mo; H to 1 Mo; N to 1 Mo"}, "after": {"eV_against_the_top_on_the_structures_mesh": -1.84, "parting_N1–H3_Å": 2.91, "bonded": "N to 2 Mo; H to 3 Mo; N to 1 Mo"}}, "at_the_top": {"bonds_to_the_slab_Å": {"N1–Mo(s)": [2.24, 2.47], "H3–Mo(s)": [1.91], "N4–Mo(s)": [2.28]}, "own_bonds_Å": {"N1–H2": 1.03, "N1–H3": 1.3, "N1–N4": 1.47, "N4–H5": 1.03, "N4–H6": 1.03}, "bader_charge_e": -0.34, "bader_charges_e": {"N1": -0.74, "H2": 0.36, "H3": 0.06, "N4": -0.75, "H5": 0.36, "H6": 0.38}, "work_function_eV": {"the_layer_alone": 3.99, "with_it": 3.51}, "wavenumbers_cm-1": "1206i 139 188 252 329 418 537 740 833 959 1021 1192 1254 1515 1549 3219 3246 3355", "to_the_nearest_spectators_Å": ["H2–H(l) 3.45", "H2–H(l) 3.74"], "structure_Å": "N1 0.00 0.00 1.76; H2 -0.05 0.58 2.61; H3 1.25 -0.34 1.59; N4 -0.39 -1.39 2.04; H5 0.26 -1.84 2.69; H6 -1.35 -1.39 2.41; Mo(s) -1.18 0.57 -0.06; Mo(s) 1.53 0.47 -0.11; Mo(s) -0.27 -2.13 -0.12; H(l) -2.72 2.76 2.64; H(l) 0.84 4.21 2.51"}}, "notes": ["Some of the clean face's values are from a cell of another width."], "doubts": ["The barrier to getting through the layer from the gas has no estimate here, and may be what limits this step."], "run_times": ["a search for a fragment's layers with the learned potential PET-MAD (175 atoms): 1,630 s on 16 vCPUs (AMD EPYC).", "anneals by molecular dynamics, and relaxations with a learned potential, and not DFT (130 atoms): 56 s on one shared H100.", "relaxations with a learned potential, and not DFT (130 atoms): 2 s on one shared H100.", "rev-vdW-DF2 relaxation of a slab in our DFT code, 4 runs (130 atoms): 280 to 447 s each on 16 vCPUs (AMD EPYC).", "rev-vdW-DF2 single point on a slab in our DFT code, with a search for lower electronic states, 3 runs (130 to 136 atoms): 67 to 1,099 s each on 16 vCPUs (AMD EPYC, Intel Xeon).", "a search for a fragment's poses with the learned potential PET-MAD (106 atoms): 119 s on 16 vCPUs (AMD EPYC).", "a search for a step's saddles with the learned potential PET-MAD, 2 runs (106 to 136 atoms): 512 to 1,000 s each on 16 vCPUs (AMD EPYC, Intel Xeon).", "a search for a fragment's poses among spectators with the learned potential PET-MAD (136 atoms): 541 s on 16 vCPUs (Intel Xeon).", "rev-vdW-DF2 search for a saddle and its ends in our DFT code, with the learned potential PET-MAD choosing the steps (136 atoms): 2,004 s on 16 vCPUs (AMD EPYC).", "r²SCAN+rVV10 single point on a slab in our DFT code, with a search for lower electronic states, 2 runs (130 to 136 atoms): 367 to 514 s each on 16 vCPUs (AMD EPYC, Intel Xeon).", "optB88-vdW single point on a slab in our DFT code, with a search for lower electronic states, 2 runs (130 to 136 atoms): 108 to 113 s each on 16 vCPUs (AMD EPYC).", "RPBE single point on a slab in our DFT code, with a search for lower electronic states, 2 runs (130 to 136 atoms): 120 to 134 s each on 16 vCPUs (Intel Xeon).", "rev-vdW-DF2 force constants of an adsorbate by finite differences in our DFT code (136 atoms): 2,381 s on 16 vCPUs (Intel Xeon)."]}